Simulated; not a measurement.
{"series": "Knocking H, kicked with any ligands of its own, off amorphous Si₃N₄, along the normal", "what_changes": "the face and its ending, and with them the slab", "about": "These values are gathered from the members' own records, and the series may have further members that aren't given here. A pair of members is compared in the methods that have both. The methods disagree on it if two put it in opposite orders, each by more than any stated margin, and it's otherwise too close to tell if one is within that margin. Signs are counted likewise. A percentage is null where the mean size is within the margin. Agreement between methods doesn't show that they're right.", "quantities": [{"quantity": "the least kick that takes it off, in eV", "methods_and_checks": ["Molecular dynamics in r²SCAN in VASP, on few k-points, with each threshold found to within 3%. Where surfaces are compared, each has one site, chosen for its few bonds to the host, and beside a foreign atom if any is. It needn't be the easiest site. A group's atoms all get the same velocity, and the threshold for a recoil of just one of them could be quite different. A sample was searched again in other functionals. Three thresholds in r²SCAN were checked against electron-beam damage. A threshold's largest part is the energy to free an atom, which was checked by 24 elements' cohesive energies, without zero-point or spin–orbit terms. In r²SCAN those are a mean of 0.36 eV (6%) off, and the differences between elements 0.51 eV (25%), of which 94% have the right sign. The three thresholds meet the marks that were set beforehand, and those differences miss theirs, of 20%. Neither check has a surface of this sort, so it's unchecked."], "members": [{"member": "a rearranged form of amorphous Si₃N₄ with F and NH: H from atom 80, with 1 bond to N", "r²SCAN": 5.65}, {"member": "a rearranged form of amorphous Si₃N₄ with NH₂ and NH: H from atom 93, with 1 bond to N", "r²SCAN": 5.58}]}, {"quantity": "the frozen removal energy, in eV", "methods_and_checks": ["In VASP, on few k-points. The energy to take the kicked atoms far away with every atom frozen, theirs and the slab's, as single points on the r²SCAN structure. The slab and the free atoms are each neutral, and each the lowest that a few starting spins led to. The other methods start from r²SCAN's electronic states, and only rVV10 has long-range dispersion. Nothing relaxes, so it's more than a desorption energy. It can't be measured."], "members": [{"member": "a rearranged form of amorphous Si₃N₄ with F and NH: H from atom 80, with 1 bond to N", "r²SCAN": 5.05, "r²SCAN+rVV10": 5.08, "PBEsol": 5.22, "RPBE": 4.84, "HSE06": 5.16}, {"member": "a rearranged form of amorphous Si₃N₄ with NH₂ and NH: H from atom 93, with 1 bond to N", "r²SCAN": 5.16, "r²SCAN+rVV10": 5.18, "PBEsol": 5.42, "RPBE": 5.04, "HSE06": 5.23}], "agreement": {"margin": 0.1, "all methods": {"on_each_member's_sign": {"agree": 2, "disagree": 0}, "on_each_pair's_order": {"agree": 0, "disagree": 0, "too_close_to_tell": 1}}, "r²SCAN+rVV10 against r²SCAN": {"on_each_member's_sign": {"agree": 2, "disagree": 0}, "on_each_pair's_order": {"agree": 0, "disagree": 0, "too_close_to_tell": 1}, "mean_difference": 0.025, "mean_absolute_difference_as_percent_of_the_mean_size": 0.5, "mean_absolute_difference_in_changes_between_members_as_percent_of_their_mean_size": 9.1}, "PBEsol against r²SCAN": {"on_each_member's_sign": {"agree": 2, "disagree": 0}, "on_each_pair's_order": {"agree": 1, "disagree": 0}, "mean_difference": 0.215, "mean_absolute_difference_as_percent_of_the_mean_size": 4.2, "mean_absolute_difference_in_changes_between_members_as_percent_of_their_mean_size": 81.8}, "RPBE against r²SCAN": {"on_each_member's_sign": {"agree": 2, "disagree": 0}, "on_each_pair's_order": {"agree": 1, "disagree": 0}, "mean_difference": -0.165, "mean_absolute_difference_as_percent_of_the_mean_size": 3.2, "mean_absolute_difference_in_changes_between_members_as_percent_of_their_mean_size": 81.8}, "HSE06 against r²SCAN": {"on_each_member's_sign": {"agree": 2, "disagree": 0}, "on_each_pair's_order": {"agree": 0, "disagree": 0, "too_close_to_tell": 1}, "mean_difference": 0.09, "mean_absolute_difference_as_percent_of_the_mean_size": 1.8, "mean_absolute_difference_in_changes_between_members_as_percent_of_their_mean_size": 36.4}}}]}